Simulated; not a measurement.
{"formula": "Nd3UO6Cl3", "space_group": "P6_3/m", "property": "surface energy and band edges", "of": {"face": "(2 1 -3 0)", "termination": "2 Cl (out of O4Cl2), with 2 O at 0.70 Å, Nd at 0.85 Å, Nd at 0.95 Å, Cl at 1.04 Å, Nd at 1.36 Å, U at 2.29 Å, 4 O (out of O4Cl2) at 2.52 Å and O4Cl2 at 3.08 Å beneath it as cut"}, "method": {"name": "r²SCAN on a slab", "program": "our DFT code"}, "notes": ["The cut isn't flat, but goes round some atoms.", "The cut breaks 8.7 Nd–Cl (2.99 to 3.05 Å) and 8.7 Nd–O (2.51 Å) bonds per nm², for the two new faces together.", "The slab is bare and stoichiometric. A learned potential (PET-OMat) chose its cut and starting positions, from which r²SCAN relaxed it, with its middle held.", "The values leave out spin–orbit coupling.", "The remaining notes are on the crystal's structure and ground state.", "Nd is calculated as trivalent, with its 4f electrons held in the core, so their moment and levels are left out. Its PAW file is pslibrary's, regenerated with an added f projector that was set by agreement with VASP.", "Where empty 5f levels set the gap, that in r²SCAN can be far narrower than a hybrid functional's, and we haven't tested it against measurement.", "With spin–orbit coupling a gap in r²SCAN is usually too narrow, so it needn't be nearer the real one than the gap without.", "The ground state's values with spin–orbit coupling are our DFT code's without it, plus the changes that VASP finds in r²SCAN, since our DFT code can't add it with our PAW files that hold 4f electrons in the core."], "caution": "Some of these results are doubtful; see the notes after them.", "values": {"surface_energy_J_per_m2": null, "ionisation_energy_eV": null, "electron_affinity_eV": null}, "structure": {"cell": {"a": 9.412, "c": 5.552}, "sites": [["Nd", "6h", 0.4047, 0.0905, 0.25], ["U", "2c", "1/3", "2/3", 0.25], ["O", "12i", 0.151, 0.5164, 0.006], ["Cl", "6h", 0.0587, 0.8104, 0.25]], "relaxed_in": "r²SCAN", "starting_structure": "a calculated one from the Materials Project", "slab": {"atoms": 156, "thickness_A": 18.5, "surface_cell": {"a": 5.55, "b": 24.9, "gamma": 90.0}}}, "ground_state": {"method": "r²SCAN", "program": "our DFT code", "energy_above_hull_meV_per_atom": 0, "magnetic_order_without_4f_moments": "none"}, "notes_on_the_results": {"notes": ["More than 3.5 Å below the face, neighbouring atoms move 0.6 Å against each other as the slab relaxes, so it may no longer be a piece of this crystal. So its figures are unreliable, and none is given as a value.", "The remaining notes are on the crystal's structure and ground state.", "The ground state's band edges weren't searched for again with spin–orbit coupling, so its gap with that may be too wide."], "on_the_method": {"known_error": "None applies, since it gives no value."}}, "run_times": {"this_property": ["The learned potential PET-OMat, first guess at the structure, which DFT may not use (26 atoms): 8 s on 4 vCPUs (AMD EPYC).", "The learned potential PET-OMat, screening and relaxations of candidate slabs, 4 runs: from 2.4 min (at most 128 atoms, 1 face) to 8.4 min (at most 128 atoms, 11 faces) on 16 vCPUs (AMD EPYC), summing to 19 min.", "Our DFT code, r²SCAN relaxation in a fixed cell, 6 runs (cell with vacuum): from 29 s (52 atoms, 6 k-points, 8 steps) to 2.7 min (104 atoms, 3 k-points, 7 steps) on 16 vCPUs, summing to 7.8 min.", "Our DFT code, r²SCAN single point, 8 runs (cell with vacuum): from 20 s (52 atoms, 6 k-points) to 2.8 min (156 atoms, 4 k-points) on 16 vCPUs (Intel Xeon), summing to 11 min.", "Our DFT code, r²SCAN single point, 3 runs (26 atoms): from 41 s (36 k-points) to 60 s (32 k-points) on 4 vCPUs (Intel Xeon), summing to 2.5 min.", "Our DFT code, r²SCAN single point with band energies, 3 runs (cell with vacuum): from 85 s (78 atoms, 12 k-points, bands at 18 k-points) to 7.2 min (130 atoms, 8 k-points, bands at 18 k-points) on 16 vCPUs (Intel Xeon), summing to 15 min.", "Our DFT code, r²SCAN single point with band energies (26 atoms, 36 k-points, bands at 1 k-point): 35 s on 4 vCPUs (Intel Xeon).", "Our DFT code, HSE06 single point, 3 runs: from 3.4 min (26 atoms, 36 k-points) to 67 min (78 atoms, 3 k-points, cell with vacuum) on 16 vCPUs (Intel Xeon), summing to 86 min.", "Together these used 37 vCPU-hours.", "These runs were for 3 cuts of its faces together."]}}